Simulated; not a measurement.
{"formula": "TiCrGe", "space_group": "Pnma", "property": "magnetic ground state among collinear orders", "method": {"name": "r²SCAN", "program": "dft", "known_error": "On metals of V to Ni other than oxides and halides in our tests, it told rightly whether a magnet has a net moment or is an antiferromagnet in 82 of 96, made strong magnets' net moments 14% too large on average, and gave moments to 13 of 22 that have no magnetic order. Its competing phases and elements may have used any of our builds. Put on one zero, their energies agreed within 0.13 meV per atom in nine of ten, but about one magnetic run in fifty ended in another state."}, "notes": ["The moments are spins alone, and a site's is that within a sphere whose radius is about 0.4 of its atom's shortest bond.", "r²SCAN puts the magnetic metals Cr, Fe and Co too low in energy beside many of their compounds, so one that has been made can seem unstable, most of all where that element is among its competing phases.", "Plain r²SCAN's moments in the antiferromagnetic metals that we tested were about right where the measured ones are large, but 1 to 2 μB too high where those are about 2 μB or less. Plain r²SCAN also gives moments, small or large, to many metals that have no magnetic order.", "r²SCAN's large moments on Cr made several metals' volumes over 5% too large in our tests."], "caution": "Some of these results are doubtful; see the notes after them.", "structure": {"cell": {"a": 6.527, "b": 3.566, "c": 7.83}, "sites": [["Ti", "4c", 0.0415, 0.25, 0.1697], ["Cr", "4c", 0.1288, 0.25, 0.5589], ["Ge", "4c", 0.2494, 0.25, 0.8611]], "relaxed_in": "r²SCAN", "starting_structure": "a calculated one from the Open Quantum Materials Database"}, "values": {"magnetic_order": "antiferromagnetic", "kind_of_order_is_decided_in_this_method": true, "net_moment_μB_per_formula_unit": 0.0, "site_moments_μB": {"Ti": [0.52, -0.52], "Cr": [2.64, -2.64], "Ge": [0.04, -0.04]}, "list_of_orders": [{"order": "the ground state's order (spins opposed in all of the Cr–Cr pairs at 2.62 Å and none at 4.43 Å)", "energy_meV_per_magnetic_atom": -361}, {"order": "spins opposed in all of the Cr–Cr pairs at 2.62 Å and all at 4.43 Å", "energy_meV_per_magnetic_atom": -221}, {"order": "spins opposed in half of the Cr–Cr pairs at 2.62 Å and none at 4.43 Å", "energy_meV_per_magnetic_atom": -77}, {"order": "spins opposed in none of the Cr–Cr pairs at 2.62 Å and half at 4.43 Å", "energy_meV_per_magnetic_atom": -13.6}, {"order": "parallel spins", "energy_meV_per_magnetic_atom": 0}]}, "ground_state": {"method": "r²SCAN", "program": "dft", "energy_above_hull_meV_per_atom": 5}, "notes_on_the_results": {"notes": ["By their coarse meshes of k-points, the list's energies can be several meV off.", "Spins are opposed in all of the Cr–Cr pairs at 2.62 Å and in none at 3.57 Å. The spins form alternating (010) layers, 1.8 Å apart.", "This is the lowest state found from 29 collinear starts. The list's distances and energies, per Cr, are from rougher runs with fewer k-points, on one structure close to the final one. With the two compared states relaxed and with the full k-points, this state lies 265 meV per Cr below the state whose large Cr spins are parallel. The list leaves out further states, from +50 up."]}}